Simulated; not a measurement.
{"formula": "Ca2MgAu4Si3", "space_group": "P-4m2", "property": "Bader charges", "method": {"name": "r²SCAN, with Bader's analysis of the density", "program": "our DFT code", "known_error": "In our tests on over 100 crystals, our DFT code's and VASP's mean charges of an element differed by 0.01 e in the median, and by about 0.3 e at most, in perchlorates, where our DFT code's match a calculation with all the electrons."}, "notes": ["Sites are numbered by element in the order of the structure's list, and are given only where an element's atoms differ by 0.05 e or more.", "A Bader charge is not an oxidation state: in a salt it's usually smaller, and in an alloy it also counts how the atoms share the space.", "Our own script averages the atoms' charges, and gives any maximum of the density on a bond between two like atoms of a non-metal or metalloid to those atoms.", "Electrons between the atoms, as in an electride, count as an atom's unless the density has a maximum there.", "The values leave out spin–orbit coupling."], "values": {"mean_charges_e": {"Ca": 1.45, "Mg": 1.57, "Au": -1.33, "Si": 0.28}, "charges_of_unlike_sites_e": {"Au1": -0.9, "Au2": -0.89, "Au3": -1.76, "Si1": -0.06, "Si2": 0.45}, "mean_basin_volumes_Å3": {"Ca": 13.9, "Mg": 6.1, "Au": 27.4, "Si": 17.3}}, "structure": {"cell": {"a": 4.284, "c": 10.64}, "sites": [["Ca", "2g", 0, 0.5, 0.262], ["Mg", "1a", 0, 0, 0], ["Au", "1c", 0.5, 0.5, 0.5], ["Au", "1d", 0, 0, 0.5], ["Au", "2g", 0, 0.5, 0.8577], ["Si", "1b", 0.5, 0.5, 0], ["Si", "2g", 0, 0.5, 0.6314]], "relaxed_in": "r²SCAN", "starting_structure": "a calculated one from the Alexandria database"}, "ground_state": {"method": "r²SCAN", "program": "our DFT code", "energy_above_hull_meV_per_atom": 40, "magnetic_order": "none"}, "run_times": {"this_property": ["Our DFT code, r²SCAN single point with Bader charges (10 atoms, 432 k-points): 35 s on 4 vCPUs (AMD EPYC)."]}}